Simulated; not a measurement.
{"formula": "Mg2Rh3Sn", "space_group": "Cmmm", "property": "Bader charges", "method": {"name": "r²SCAN, with Bader's analysis of the density", "program": "our DFT code", "known_error": "In our tests on over 100 crystals, our DFT code's and VASP's mean charges of an element differed by 0.01 e in the median, and by about 0.3 e at most, in perchlorates, where our DFT code's match a calculation with all the electrons."}, "notes": ["Sites are numbered by element in the order of the structure's list, and are given only where an element's atoms differ by 0.05 e or more.", "A Bader charge is not an oxidation state: in a salt it's usually smaller, and in an alloy it also counts how the atoms share the space.", "Our own script averages the atoms' charges, and gives any maximum of the density on a bond between two like atoms of a non-metal or metalloid to those atoms.", "Electrons between the atoms, as in an electride, count as an atom's unless the density has a maximum there.", "The values leave out spin–orbit coupling."], "structure": {"cell": {"a": 4.41, "b": 13.213, "c": 3.153}, "sites": [["Mg", "4i", 0, 0.3297, 0], ["Rh", "2c", 0.5, 0, 0.5], ["Rh", "4j", 0, 0.164, 0.5], ["Sn", "2a", 0, 0, 0]], "relaxed_in": "r²SCAN", "starting_structure": "a calculated one from the Alexandria database"}, "values": {"mean_charges_e": {"Mg": 1.6, "Rh": -1.27, "Sn": 0.62}, "charges_of_unlike_sites_e": {"Rh1": -1.03, "Rh2": -1.39}, "mean_basin_volumes_Å3": {"Mg": 5.2, "Rh": 21.9, "Sn": 15.6}}, "ground_state": {"method": "r²SCAN", "program": "our DFT code", "energy_above_hull_meV_per_atom": 40, "magnetic_order": "none"}, "notes_on_the_results": {"notes": ["The remaining notes are on the crystal's structure and ground state.", "The crystal lies 40 meV per atom above another structure of this formula, one from OQMD in space group P-3m1."]}, "run_times": {"this_property": ["Our DFT code, r²SCAN single point with Bader charges (6 atoms, 972 k-points): 18 s on 4 vCPUs (AMD EPYC)."]}}